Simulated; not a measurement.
{"formula": "Ti2VNi12Al", "space_group": "P-6m2", "property": "optical response and colour of a metal", "method": {"name": "r²SCAN", "program": "dft", "known_error": "In our tests on 21 metals, its reflectance near 633 nm missed the measured one by 4 percentage points in the median, but by 19 to 28 in copper, TiN and AuAl₂, and in an earlier test by 38 in VN."}, "notes": ["The spectrum is that of independent particles, without local fields or spin–orbit coupling. The free electrons' damping isn't calculated, but taken as 0.1 eV. The transitions between bands are smeared by 0.1 eV, and their lifetimes, which would smooth peaks and dips, are left out.", "A reflectance is a flat surface's at normal incidence, and the colour is that of its mirror reflection in daylight. They and ε are means over polarisations. The film is free-standing and has that mean ε, and the sunlight is AM1.5G. The sphere is far smaller than the wavelength, and a value for a range is a mean over photon energy.", "The lowest plasmon is taken as the first energy at which ε₁ rises through zero with an ε₂ under 2, or under 5 if that zero is sharp. The strongest peak of energy loss can lie far higher. Over 8 eV ε₁ often grazes zero, so the plasmon can be many eV wide, and another zero could have counted. Its energy hasn't been tested against measurement."], "values": {"unscreened_plasma_energy_of_free_electrons_eV": 1.63, "least_unscreened_plasma_energy_over_polarisations_eV": 1.5, "polarisation_of_plasmon_and_onset": "along c", "lowest_plasmon_eV": 13.32, "interband_onset_eV": null, "reflectance_percent": {"450 nm": 64, "550 nm": 66, "633 nm": 65, "650 nm": 66}, "permittivity_at_633_nm": {"ε1": -2.3, "ε2": 41}, "interband_ε2": {"0.5 eV": 42, "0.75 eV": 47, "1 eV": 45, "1.25 eV": 51, "1.5 eV": 57, "2 eV": 40, "3 eV": 22, "5 eV": 8.3}, "plasmonic_quality_−ε1/ε2_at_633_nm": 0.06, "colour_CIELAB": {"L*": 85, "a*": 0, "b*": 1, "C*": 1}, "sunlight_absorbed_by_an_opaque_piece_percent": 35, "daylight_through_a_10_nm_film_percent": 11, "width_of_hyperbolic_range_eV": 0.0, "absorption_of_a_small_sphere_in_water_um2_per_um3": {"400 to 700 nm": 8.8, "700 to 1350 nm": 2.1}, "mean_interband_ε2_from_800_to_2500_nm": 49}, "structure": {"cell": {"a": 5.019, "c": 8.161}, "sites": [["Ti", "2g", 0, 0, 0.251], ["V", "1c", "1/3", "2/3", 0], ["Ni", "3j", 0.828, 0.172, 0], ["Ni", "3k", 0.1721, 0.8279, 0.5], ["Ni", "6n", 0.4982, 0.5018, 0.2467], ["Al", "1f", "2/3", "1/3", 0.5]], "relaxed_in": "r²SCAN", "starting_structure": "a calculated one, made by putting other elements into a structure from the Materials Project or the Crystallography Open Database and relaxing it with the learned potential PET-OMat"}, "ground_state": {"method": "r²SCAN", "program": "dft", "energy_above_hull_meV_per_atom": 5, "magnetic_order": "none"}, "notes_on_the_results": {"notes": ["The free electrons' plasma energy is 1.63 eV (1.5 across c and 1.9 along c). The plasmon is given for light polarised along c, where the crystal conducts best. That polarisation's ε₁ first rises through zero at 0.18 eV, but with an ε₂ of 76 that is too damped to count as a plasmon. The lowest zero that is sharp, or has little loss, is the plasmon at 13.32 eV.", "Up to 8 eV, the mean ε₂ of the transitions between bands has a local peak of 59 at 1.6 eV. For light polarised along c, the ε₂ of the transitions between bands is already over 1 at 0.3 eV, the lowest energy that is looked at, so no onset is given. A clear window, in which it stays under 1 just above the plasmon, is looked for only where the plasmon lies under 5 eV.", "The absorption of a small sphere of it in water has no strong, clear peak between 0.5 and 5 eV, but rises to 64 μm² per μm³ by 5 eV. The sphere's plasmon needs ε₁ near −3.5 and a small ε₂."]}, "run_times": {"this_property": ["r²SCAN single point with independent-particle optics (16 atoms, 486 k-points, 263 bands, k·p interpolation between the k-points): 5.5 min on 4 vCPUs (AMD EPYC)."]}}